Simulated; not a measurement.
{"formula": "BaSr3Bi2O", "space_group": "I4mm", "property": "lattice thermal conductivity", "of": {"temperature_K": 600}, "method": {"name": "the phonons' Boltzmann equation with three-phonon, four-phonon and isotope scattering, and wave-like tunnelling between branches, on forces from r²SCAN+rVV10", "program": "The DFT code, phono3py 4.13 and FourPhonon 1.3, with our own scripts for the force constants", "known_error": "In our test of r²SCAN near 300 K on 7 crystals with such strongly damped phonons, it was typically a factor of 1.4 from the measured value, and mostly too low."}, "notes": ["The crystal is taken as perfectly ordered, and any mixing of its elements on one kind of site, as in a solid solution, would usually lower the conductivity, and greatly if their masses differ widely.", "The conductivity is a mean over directions, for the perfect lattice as it is at 0 K, whether or not that survives to this temperature.", "The force constants were fitted to the forces in 148 randomly displaced supercells, with Born charges found by perturbation theory with r²SCAN.", "The strongest bonds set the cubic forces' share, which says little of a loosely held atom.", "The carriers' medians are weighted by the heat that each mode carries, and that of the free path needn't be the product of the other two. These medians follow whichever modes still carry the heat, so more scattering can raise them.", "The carriers' speed along a direction is only its part that way, and the figures that name no direction are of the mean.", "Branches are counted from the lowest at each wavevector.", "The phonons' mesh has 1,350 wavevectors, and a listed mode's share of the heat is that of all its equivalent wavevectors together. The modes nearest Γ also stand for the longer waves that the mesh misses, so their shares, and those of the lowest frequencies, depend on the mesh.", "Tunnelling between branches is in the conductivity, and is left out of the shares of the heat and of the medians.", "An element's sites are numbered in the order in which the structure lists them.", "Wavevectors q are in the reciprocal axes of the conventional cell.", "The vibrations are calculated without spin–orbit coupling, which can shift them with such heavy atoms.", "The remaining notes are on the crystal's structure and ground state.", "The ground state's two gaps alone don't show whether spin–orbit coupling has inverted the bands.", "Without spin–orbit coupling, the gap in r²SCAN+rVV10 of a compound of Pb, Bi or Po can be far wider than the real one, as it is in PbTe and Bi₂Te₃.", "With spin–orbit coupling a gap in r²SCAN+rVV10 is usually too narrow, unless the bands are inverted, so it needn't be nearer the real one than the gap without."], "caution": "Some of these results are doubtful; see the notes after them.", "values": {"conductivity_W_per_m_K": 1.2, "conductivity_by_axis_W_per_m_K": {"a": 1.6, "b": 1.6, "c": 0.6}, "isotopically_pure_conductivity_W_per_m_K": 1.2, "conductivity_in_100_nm_grains_W_per_m_K": 1.0, "conductivity_by_axis_within_one_100_nm_grain_W_per_m_K": {"a": 1.3, "b": 1.3, "c": 0.42}, "frequency_below_which_heat_is_carried_in_100_nm_grains_cm-1": {"50%": 46, "90%": 133}, "percent_of_heat_by_the_lowest_three_branches_in_100_nm_grains": 63, "lattice_thermal_diffusivity_mm2_per_s": 0.99, "isochoric_heat_capacity_MJ_per_m3_K": 1.26, "heat_carriers": {"median_free_path_nm": 12, "median_speed_km_per_s": 1.7, "median_lifetime_ps": 6.3, "percent_of_heat_capacity_that_carries_half_the_heat": 1.9}, "heat_carriers_along_the_best_direction": {"median_speed_km_per_s": 1.5, "median_lifetime_ps": 5.6, "percent_of_heat_capacity_that_carries_half_the_heat": 1.5}, "heat_carriers_along_the_worst_direction": {"median_speed_km_per_s": 1.5, "median_lifetime_ps": 16, "percent_of_heat_capacity_that_carries_half_the_heat": 0.14}, "frequency_below_which_heat_is_carried_cm-1": {"50%": 39, "90%": 117}, "percent_of_heat_by_frequency_cm-1": {"0 to 20": 21, "20 to 40": 30, "40 to 60": 22, "60 to 80": 9, "80 to 100": 4, "100 to 120": 5, "120 to 140": 2, "140 to 160": 2, "160 to 180": 1, "over 180": 5}, "percent_of_heat_by_branch": {"1": 25, "2": 23, "3": 21, "4": 3, "5": 5, "6": 2, "7 to 21": 20}, "modes_that_carry_the_most_heat": [{"branch": 1, "at": "q = (1/15, 0, 0)", "equivalent_wavevectors": 4, "frequency_cm-1": 8, "speed_km_per_s": 1.9, "lifetime_ps": 150, "percent_of_heat": 4.1}, {"branch": 3, "at": "q = (1/15, 0, 1/3)", "equivalent_wavevectors": 8, "frequency_cm-1": 24, "speed_km_per_s": 3.0, "lifetime_ps": 18, "percent_of_heat": 2.7}, {"branch": 3, "at": "q = (1/15, 0, 0)", "equivalent_wavevectors": 4, "frequency_cm-1": 16, "speed_km_per_s": 3.5, "lifetime_ps": 24, "percent_of_heat": 2.2}, {"branch": 3, "at": "q = (2/15, 1/15, 1/3)", "equivalent_wavevectors": 16, "frequency_cm-1": 39, "speed_km_per_s": 3.0, "lifetime_ps": 9.4, "percent_of_heat": 2.0}, {"branch": 2, "at": "q = (1/15, 0, 1/3)", "equivalent_wavevectors": 8, "frequency_cm-1": 16, "speed_km_per_s": 2.1, "lifetime_ps": 26, "percent_of_heat": 1.9}, {"branch": 3, "at": "q = (1/15, 1/15, 1/3)", "equivalent_wavevectors": 8, "frequency_cm-1": 29, "speed_km_per_s": 3.1, "lifetime_ps": 13, "percent_of_heat": 1.8}, {"branch": 1, "at": "q = (0, 0, 1/3)", "equivalent_wavevectors": 2, "frequency_cm-1": 11, "speed_km_per_s": 1.7, "lifetime_ps": 94, "percent_of_heat": 1.6}, {"branch": 2, "at": "q = (0, 0, 1/3)", "equivalent_wavevectors": 2, "frequency_cm-1": 11, "speed_km_per_s": 1.7, "lifetime_ps": 94, "percent_of_heat": 1.6}], "heat_capacity_weighted_anharmonic_linewidth_percent_of_frequency": 6.0, "cubic_forces_at_classical_thermal_displacements_percent_of_harmonic": 24, "four_phonon_percent_of_heat_carrying_phonons_scattering": 15, "tunnelling_percent_of_conductivity": 10}, "structure": {"cell": {"a": 5.041, "c": 17.966}, "sites": [["Ba", "2a", 0, 0, 0], ["Sr", "2a", 0, 0, 0.3346], ["Sr", "4b", 0, 0.5, 0.1768], ["Bi", "2a", 0, 0, 0.5391], ["Bi", "2a", 0, 0, 0.8094], ["O", "2a", 0, 0, 0.1913]], "relaxed_in": "r²SCAN+rVV10", "starting_structure": "a calculated one, made by putting other elements into a structure from the Materials Project or the Crystallography Open Database and relaxing it with the learned potential PET-OMat"}, "ground_state": {"method": "r²SCAN+rVV10", "program": "dft", "energy_above_hull_meV_per_atom": 0, "magnetic_order": "none"}, "notes_on_the_results": {"notes": ["The conductivity would be 20% higher without four-phonon scattering, and 2% lower in the relaxation-time approximation.", "Our own correction for the longest sound waves, which phono3py's mesh samples poorly, gives 9% of the conductivity.", "The grains' walls are taken to scatter every phonon. The conductivity in grains includes 0.13 W/(m K) of tunnelling, which was calculated again with the walls' scattering added to the modes' widths. The values by axis within one grain include tunnelling.", "Tunnelling isn't calculated again for the mean values without four-phonon scattering and with one isotope of each element, but is held at 0.13 W/(m K).", "By the fitted force constants, the lowest optical mode at Γ is 50 cm⁻¹, moving the atoms mostly perpendicular to c, with 68% of its kinetic energy on Bi (39% on Bi2 and 29% on Bi1) and 24% on Ba; and the lowest mode of the waves that double the cell, at the zone-boundary point q = (0, 0, 1), is 25 cm⁻¹, moving the atoms mostly perpendicular to c, with 56% of its kinetic energy on Bi (29% on Bi2 and 27% on Bi1), 29% on Sr (23% on Sr2) and 14% on Ba. Under 40 cm⁻¹ the fit can be off by tens of cm⁻¹, and can hide a weak instability. A mode can be low because its atoms are heavy, so these shares needn't show which atom is held most loosely.", "At 600 K its phonons are strongly damped. Heat then also shifts their frequencies, which is left out, and can change the value by a third or more.", "A separate calculation of its harmonic spectrum, by frozen waves, found no imaginary mode at its own wavevectors."]}, "run_times": {"this_property": ["Drawing of randomly displaced supercells: 1 s on 4 vCPUs (AMD EPYC).", "r²SCAN+rVV10 single point, 120 runs: from 7 s (28 atoms, 2×2×2 k-mesh) to 20 s (35 atoms, 2×2×2 k-mesh) on 16 vCPUs (AMD EPYC), summing to 23 min.", "r²SCAN+rVV10 single point, 32 runs (21 atoms, 12 k-points): 22 to 26 s each on 4 vCPUs (AMD EPYC), summing to 13 min.", "r²SCAN DFPT permittivity and Born charges with their ground state (7 atoms, 100 k-points, 1,600-point k-mesh for the density and further k-points of its own for the field's response): 66 s on 16 vCPUs (Intel Xeon 6975P-C).", "phono3py and FourPhonon, phonon Boltzmann transport with three-phonon scattering and randomly sampled four-phonon processes, after a fit of force constants to given forces (7 atoms, 1,350 three-phonon q-points): 4.6 min on 16 vCPUs (AMD EPYC).", "Together these used 8.5 vCPU-hours."]}}